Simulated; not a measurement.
{"formula": "CuAsS", "space_group": "Pnma", "property": "band gap", "method": {"name": "HSE06, without phonons or spin–orbit coupling, but for the values that name the coupling", "program": "dft", "known_error": "In our tests on 80 compounds of Cu or Ag, HSE06 missed the measured gap by 0.35 eV on average, and was usually too narrow."}, "notes": ["HSE06's band edges were sought on its k-mesh, at points where the ground state's bands lie at or near their edges, and where its own levels pointed to a narrower gap. So a place that symmetry doesn't fix is usually taken from those bands, and is only rough.", "The change that spin–orbit coupling makes to the gap is from HSE06 made self-consistent with it.", "Coordinates of k are in the reciprocal axes of the conventional cell.", "The remaining notes are on the crystal's structure and ground state.", "r²SCAN puts Cu's and Ag's filled d levels too high, so such a compound's gap is typically 0.6 to 1.1 eV too narrow, and can close."], "structure": {"cell": {"a": 11.339, "b": 3.77, "c": 5.41}, "sites": [["Cu", "4c", 0.1741, 0.25, 0.0671], ["As", "4c", 0.0134, 0.25, 0.3486], ["S", "4c", 0.3317, 0.25, 0.3272]], "relaxed_in": "r²SCAN", "starting_structure": "a measured one from the Crystallography Open Database"}, "values": {"band_gap_eV": 0.58, "gap_type": "indirect", "valence_top_at": "Γ", "conduction_bottom_at": "near k = (0, 0, 0.28)", "least_direct_gap_eV": 0.95, "least_direct_gap_at": "Γ", "band_gap_with_spin_orbit_eV": 0.57, "least_direct_gap_with_spin_orbit_eV": 0.93}, "ground_state": {"method": "r²SCAN", "program": "dft", "energy_above_hull_meV_per_atom": 0, "band_gap_eV": 0.0, "magnetic_order": "none"}, "notes_on_the_results": {"notes": ["The structure was relaxed as a metal's, since r²SCAN leaves it no gap."]}, "run_times": {"this_property": ["HSE06 single point with band energies, 6 runs (12 atoms): from 46 s (24 k-points, bands at 5 k-points) to 90 s (24 k-points, bands at 4 k-points) on 16 vCPUs, summing to 6.5 min.", "HSE06 single point, 2 runs (12 atoms): 18 s (24 k-points) and 39 s (64 k-points) on 16 vCPUs (AMD EPYC).", "r²SCAN+SOC single point with band energies (12 atoms, 120 k-points, with a search for the band edges): 4.2 min on 16 vCPUs (Intel Xeon).", "HSE06+SOC single point with band energies, 2 runs (12 atoms, 64 k-points): 8.1 min (bands at 1 k-point) and 12 min (bands at 4 k-points) on 32 vCPUs (Intel Xeon).", "Together these used 14 vCPU-hours."]}}